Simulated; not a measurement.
{"formula": "TlCrGeTe3", "space_group": "P2_1/m", "property": "band gap", "method": {"name": "HSE06, without phonons or spin–orbit coupling", "program": "dft", "known_error": "In our tests on 44 magnetic insulators of 3d metals, HSE06 missed the measured gap, mostly an edge of absorption, by 0.7 eV on average, and was usually too wide."}, "notes": ["The least direct gap is taken within one spin.", "Spin–orbit coupling, which is left out, may narrow or close this gap.", "In our tests on 202 insulators with thallium, it took 0.15 eV off the gap in the median, and up to 1.0.", "HSE06's band edges were sought on its k-mesh, at points where the ground state's bands lie at or near their edges, and where its own levels pointed to a narrower gap. So a place that symmetry doesn't fix is usually taken from those bands, and is only rough.", "HSE06 can open a false gap in a magnetic chalcogenide, pnictide or intermetallic compound of V, Cr, Fe, Co or Ni that is really a metal, or make a real gap far too wide: in one of our tests three times the measured one.", "HSE06 with spin–orbit coupling isn't set up here for magnets.", "Coordinates of k are in the reciprocal axes of the conventional cell.", "The remaining notes are on the crystal's structure and ground state.", "r²SCAN+rVV10 can give a metal moments that are too large, or that the real one lacks, and can choose the wrong order."], "caution": "The crystal's structure or ground state is in some doubt; see the notes after the results.", "values": {"band_gap_eV": 0.06, "gap_type": "indirect", "valence_top_at": "near k = (0.5, 0.09, −0.5)", "conduction_bottom_at": "near k = (0.25, 0.42, 0.05)", "least_direct_gap_eV": 0.56, "least_direct_gap_at": "near k = (0.5, 0.11, 0)", "band_gap_with_spin_orbit_eV": null}, "structure": {"cell": {"a": 8.637, "b": 4.024, "c": 10.622, "beta": 107.29}, "sites": [["Tl", "2e", 0.2252, 0.25, 0.2739], ["Cr", "2e", 0.6376, 0.25, 0.1575], ["Ge", "2e", 0.1176, 0.25, 0.5486], ["Te", "2e", 0.1306, 0.25, 0.8034], ["Te", "2e", 0.5917, 0.25, 0.893], ["Te", "2e", 0.6535, 0.25, 0.4243]], "relaxed_in": "r²SCAN+rVV10", "starting_structure": "a calculated one from the Open Quantum Materials Database"}, "ground_state": {"method": "r²SCAN+rVV10", "program": "dft", "energy_above_hull_meV_per_atom": 29, "band_gap_eV": 0.0, "band_gap_with_spin_orbit_eV": 0.0, "magnetic_order": "ferromagnetic", "kind_of_order_is_decided_in_this_method": false}, "notes_on_the_results": {"notes": ["Both edges belong to the majority spin.", "The remaining notes are on the crystal's structure and ground state.", "The magnetic order is undecided, since the lowest states are too close to rank with confidence.", "The gap depends on the order: in r²SCAN+rVV10 and on the same k-points, another state, with opposed spins and no net moment, has a gap of 0.36 eV.", "The ground state's bands, in r²SCAN+rVV10, touch or overlap only slightly, and that functional can close a real gap.", "Spin–orbit coupling takes the ground state's density of states at the Fermi level from 0.05 to 0.10 per eV per atom."]}, "run_times": {"this_property": ["HSE06 single point with band energies, 3 runs (12 atoms, 48 k-points, spin-polarised): from 93 s (bands at 7 k-points) to 3.3 min (bands at 10 k-points) on 16 vCPUs (Intel Xeon), summing to 7.1 min.", "HSE06 single point with band energies (12 atoms, 48 k-points, bands at 10 k-points, spin-polarised): 49 s on 32 vCPUs (AMD EPYC).", "PBEsol+U single point, 6 runs (12 atoms, 8 k-points, spin-polarised): 12 to 15 s each on 4 vCPUs (Intel Xeon), summing to 78 s.", "PBEsol+U search for the lowest filling of the orbitals (12 atoms, 8 k-points, spin-polarised, light settings): 3.4 min on 4 vCPUs (Intel Xeon).", "Together these used 2.6 vCPU-hours."]}}